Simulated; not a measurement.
{"formula": "KCuScF6", "space_group": "C2", "property": "magnetic ground state among collinear orders", "method": {"name": "r²SCAN", "program": "dft", "known_error": "On insulators without a U in our tests, it told rightly whether a magnet has a net moment or is an antiferromagnet in 124 of 135, missed measured ordered moments by 0.4 μB on average, and gave an order to 9 of 22 that really have none. Its competing phases and elements may have used any of our builds. Put on one zero, their energies agreed within 0.13 meV per atom in nine of ten, but about one magnetic run in fifty ended in another state."}, "notes": ["The moments are spins alone, and a site's is that within a sphere whose radius is about 0.4 of its atom's shortest bond.", "A label such as F1 counts that element's sites, in the structure's order."], "caution": "Some of these results are doubtful; see the notes after them.", "structure": {"cell": {"a": 5.593, "b": 9.121, "c": 5.662, "beta": 92.46}, "sites": [["K", "2a", 0, 0, 0], ["Cu", "2b", 0, 0.322, 0.5], ["Sc", "2b", 0, 0.6613, 0.5], ["F", "4c", 0.1274, 0.4807, 0.6888], ["F", "4c", 0.1672, 0.7943, 0.7222], ["F", "4c", 0.186, 0.1763, 0.6738]], "relaxed_in": "r²SCAN", "starting_structure": "a calculated one from the Alexandria database"}, "values": {"magnetic_order": "ferromagnetic", "kind_of_order_is_decided_in_this_method": false, "net_moment_μB_per_formula_unit": 1.0, "magnetisation_T": 0.081, "site_moments_μB": {"Cu": 0.78, "F1": 0.06, "F3": 0.05}}, "ground_state": {"method": "r²SCAN", "program": "dft", "energy_above_hull_meV_per_atom": 54}, "notes_on_the_results": {"notes": ["The lowest orders that were compared lie within 1 meV per magnetic atom of each other, so in this method the crystal would order only below about 10 K, if at all, unless other pairs of spins couple more strongly.", "The magnetic order is undecided, since the lowest states are too close to rank with confidence. One of them has opposed spins and no net moment, and the values are for another.", "This is the lowest state found from seven collinear starts. With the full k-points, and relaxed only where that promised a gain, the best other state, in which the share of Cu–Cu pairs that are opposed is none at 5.35 Å and all at 5.66 Å, lies within 0.1 meV per Cu of it.", "Without a U, the gap in r²SCAN of a compound with moments on an open d shell can be several times too narrow."]}}